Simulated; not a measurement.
{"material": "amorphous SiO₂/largely crystalline HfO₂ with an oxide layer of 75% Nb and 25% Ca", "family": "dipole layers between amorphous silica and largely crystalline hafnia", "design": {"dopant": "Ca", "codopant": "Nb", "share": 75}, "added_cations_1e14_per_cm2": {"Ca": 1.81, "Nb": 5.44}, "method": "Learned potentials made this structure. NEP89 quenched the two films, and PET-MAD relaxed them, and then, with every mass set to 25 u, melted the middle of the stack at 5000 K, held it at 3200 K for 4.5 ps, cooled it to 1400 K in 9 ps and then to 100 K, and relaxed it. r²SCAN at 500 eV (PAW, Γ point, dipole correction) then relaxed it for up to 12 steps, towards 0.12 eV/Å. Atoms tagged 0 stayed where the potentials put them, and those tagged 2 moved as one body. The undoped stacks' and crystalline oxides' values were calculated beforehand in the DFT code, with the same PAW files. A threshold shift is the vacuum step of a blank, which is the same stack with a layer of HfO₂, less this stack's.", "check_against_measurements": "This method missed its check: for six elements, differences between mean shifts were 0.32 V off, where 0.25 was allowed and predicting no change gives 0.44. That supports a large change's direction, and not its size. The other quantities are unchecked. No measured shift was compared for Ca. No measured shift was compared for Nb.", "limits": "There is no silicon channel, gate metal or fixed charge, and the layer was put at the interface by hand. The potentials have no explicit long-range electrostatics. PET-MAD's energies favour large dipoles more than r²SCAN's do, so it probably exaggerates differences between layers. The slab's free faces can set its gap. The melt's height is fixed by an assumed volume for each oxide, which the added thickness mostly repeats.", "note": "This is one small glass. Its step scatters from glass to glass by 0.6 to 1.2 V, depending on the layer, so only the mean of many is a prediction. A state's shares are as the DFT code divides it among the atoms, and another division would give other shares.", "zero_of_the_shifts": "The blank only adds HfO₂ to HfO₂, which should shift nothing, yet its vacuum step lies 0.26 ± 0.05 V from that of the stack with no layer, for an unknown cause. So the zero of these shifts is unsure by about that much, and those from the blank were mostly more negative than the measured ones.", "threshold_shift_of_all_cells_V": {"mean": -0.289, "standard_error": 0.073, "cells": 126, "mean_from_the_stack_with_no_layer": -0.029}, "r2SCAN": {"vacuum_step_hafnia_less_silica_eV": -1.67, "slab_gap_eV": 2.981, "highest_filled_state_shares": {"O": 0.94, "Si": 0.04, "Hf": 0.0, "Nb": 0.0, "Ca": 0.01}, "lowest_empty_state_shares": {"O": 0.32, "Si": 0.01, "Hf": 0.03, "Nb": 0.65, "Ca": 0.0}, "threshold_shift_V": 0.404, "largest_force_left_eV_per_angstrom": 0.116, "dopants": {"Ca": {"effective_coordination_number": 5.59, "oxygen_bond_angstrom": 2.32, "share_of_its_oxygens_on_Si": 0.17, "share_of_its_oxygens_on_Hf": 0.83}, "Nb": {"effective_coordination_number": 4.35, "oxygen_bond_angstrom": 1.896, "share_of_its_oxygens_on_Si": 0.44, "share_of_its_oxygens_on_Hf": 0.44}}, "Si_O_Si_bridges": 40, "oxygens_on_one_Si": 19, "O_O_bonds": 0}, "structure_from_the_learned_potentials": {"cell_angstrom": [10.5, 10.5, 30.0], "elements": "O O Si O O O O O O Si Si O Si Si Si O O O Si O O O Si O O O Si Si O O Si O O O Si O Si O O Si O O O O O Si O Si O Si Si O O Si Si Si O O O O O Si O O O O Si Si O O O O Hf O O Hf Hf O O Hf O O O Hf O O O O O O O O O Hf O O O Hf Hf O O Hf O Hf O O Hf O Hf O Hf O O O Hf O Hf Hf O O O O O Hf Hf O Hf Hf Hf Hf O O O O O O Hf O O O O Hf O O O O O O O O O Nb Nb O Nb O Nb O O Ca O O O Ca Nb O Nb O O", "tags": "0111101110000010111110111110000101101110001000100110001101101110110101012112212111112221121122221122211112222121211112222211211211111122112222221111111111111111111111111", "positions_angstrom": [[4.499, 5.243, 8.306], [1.974, 2.698, 10.066], [3.044, 2.978, 11.295], [3.82, 6.444, 10.46], [1.168, 10.392, 11.775], [5.368, 9.921, 8.135], [3.94, 4.59, 19.122], [10.116, 2.82, 12.428], [8.276, 7.41, 10.71], [0.792, 3.009, 8.956], [7.914, 2.068, 6.682], [8.447, 5.785, 8.815], [2.76, 0.124, 5.941], [0.438, 2.083, 6.171], [7.88, 5.882, 10.317], [2.792, 8.955, 5.528], [9.275, 3.6, 17.686], [8.103, 10.027, 11.035], [9.265, 4.037, 19.337], [6.295, 5.554, 10.295], [9.909, 0.27, 13.809], [0.823, 3.657, 5.787], [4.579, 1.054, 13.233], [6.025, 0.936, 10.131], [7.902, 2.166, 11.365], [4.451, 2.136, 14.459], [0.344, 9.671, 12.994], [3.788, 9.513, 8.329], [1.086, 4.467, 8.237], [6.609, 2.054, 5.677], [2.963, 7.455, 6.359], [0.027, 8.978, 9.98], [4.731, 3.863, 6.051], [4.071, 10.189, 14.0], [4.735, 5.255, 9.919], [4.02, 1.155, 5.523], [9.161, 8.752, 10.941], [6.122, 0.674, 12.683], [2.066, 7.996, 11.438], [8.201, 5.135, 7.358], [9.337, 1.757, 5.928], [6.716, 5.608, 6.789], [8.604, 4.747, 11.246], [8.079, 3.522, 7.386], [2.84, 0.066, 7.561], [6.01, 0.874, 8.551], [4.245, 3.875, 10.634], [5.057, 2.26, 6.209], [9.622, 5.495, 6.588], [9.129, 3.202, 11.194], [6.286, 0.669, 17.096], [3.342, 8.028, 7.836], [1.396, 0.926, 5.481], [5.08, 5.308, 6.776], [1.582, 9.285, 10.604], [8.387, 2.904, 16.547], [7.493, 1.018, 7.872], [3.737, 1.634, 11.945], [9.819, 8.582, 12.403], [1.676, 6.366, 6.376], [2.313, 3.724, 12.569], [3.505, 7.301, 11.798], [9.896, 2.998, 9.78], [4.261, 6.503, 5.978], [2.951, 9.667, 9.776], [2.372, 2.945, 17.176], [0.707, 5.04, 6.725], [7.079, 0.776, 11.349], [0.707, 1.94, 7.753], [0.576, 3.959, 14.754], [5.08, 1.998, 7.822], [8.018, 8.716, 14.441], [9.138, 4.766, 22.98], [5.735, 10.258, 20.875], [7.071, 0.16, 18.637], [3.887, 2.179, 24.085], [7.387, 2.18, 24.087], [5.626, 9.613, 17.016], [5.636, 6.128, 24.46], [2.79, 9.16, 15.217], [2.384, 2.176, 19.885], [5.594, 7.519, 20.579], [9.182, 7.726, 20.699], [9.187, 9.146, 18.976], [0.383, 8.902, 22.704], [9.139, 3.324, 24.509], [3.886, 8.901, 22.701], [2.236, 7.47, 20.32], [1.78, 1.566, 14.573], [3.891, 6.18, 22.502], [3.919, 7.572, 15.464], [0.26, 0.0, 18.844], [7.381, 8.9, 22.702], [9.131, 10.014, 22.987], [7.385, 6.182, 22.502], [9.132, 0.88, 24.46], [2.027, 4.997, 20.802], [0.41, 6.556, 20.394], [5.634, 10.018, 22.99], [7.391, 3.651, 22.694], [2.136, 3.321, 24.503], [0.564, 1.13, 20.376], [5.854, 5.015, 20.78], [4.246, 6.084, 16.756], [9.158, 5.047, 20.787], [0.387, 6.182, 22.5], [5.639, 4.768, 22.978], [5.635, 0.883, 24.466], [0.383, 7.425, 24.09], [9.03, 0.073, 20.699], [3.885, 7.426, 24.09], [1.26, 8.978, 14.075], [9.131, 8.57, 24.514], [5.738, 4.765, 17.292], [5.974, 3.9, 19.11], [2.097, 10.349, 20.925], [7.456, 6.621, 20.42], [0.385, 2.178, 24.084], [2.134, 6.126, 24.456], [3.889, 3.65, 22.692], [2.135, 0.879, 24.457], [0.383, 0.931, 22.5], [7.709, 5.294, 18.78], [7.246, 1.167, 20.407], [7.381, 7.425, 24.091], [9.291, 1.927, 15.591], [1.927, 3.962, 18.941], [2.134, 10.013, 22.985], [5.598, 8.937, 18.933], [3.891, 6.328, 20.31], [4.34, 7.298, 18.406], [7.916, 3.001, 19.819], [3.51, 4.715, 15.293], [2.243, 5.705, 17.525], [3.892, 0.931, 22.503], [2.134, 8.569, 24.513], [3.867, 0.919, 20.419], [0.119, 7.758, 18.668], [7.382, 0.931, 22.503], [0.387, 3.651, 22.69], [5.632, 8.572, 24.519], [2.138, 4.765, 22.978], [9.135, 6.128, 24.458], [5.637, 3.326, 24.505], [4.871, 1.579, 17.172], [9.113, 9.532, 16.934], [7.459, 7.982, 18.822], [1.528, 8.281, 16.676], [6.981, 0.508, 15.564], [0.024, 2.986, 19.78], [7.85, 4.18, 15.641], [7.555, 5.697, 16.736], [2.209, 5.01, 14.062], [9.246, 6.495, 16.615], [8.617, 10.134, 15.285], [6.334, 6.778, 15.96], [0.174, 2.304, 14.175], [2.966, 6.264, 12.973], [2.708, 0.139, 16.567], [5.785, 8.464, 14.263], [1.116, 6.293, 15.086], [0.15, 5.212, 18.822], [7.151, 2.203, 17.302], [2.05, 9.125, 18.69], [0.692, 6.656, 16.874], [3.962, 10.097, 19.037], [3.342, 1.824, 16.084], [5.439, 2.194, 20.03], [4.748, 8.062, 12.369]]}, "structure_after_r2SCAN": {"cell_angstrom": [10.5, 10.5, 30.0], "elements": "O O Si O O O O O O Si Si O Si Si Si O O O Si O O O Si O O O Si Si O O Si O O O Si O Si O O Si O O O O O Si O Si O Si Si O O Si Si Si O O O O O Si O O O O Si Si O O O O Hf O O Hf Hf O O Hf O O O Hf O O O O O O O O O Hf O O O Hf Hf O O Hf O Hf O O Hf O Hf O Hf O O O Hf O Hf Hf O O O O O Hf Hf O Hf Hf Hf Hf O O O O O O Hf O O O O Hf O O O O O O O O O Nb Nb O Nb O Nb O O Ca O O O Ca Nb O Nb O O", "tags": "0111101110000010111110111110000101101110001000100110001101101110110101012112212111112221121122221122211112222121211112222211211211111122112222221111111111111111111111111", "positions_angstrom": [[4.499, 5.243, 8.306], [1.978, 2.764, 10.089], [3.046, 3.105, 11.305], [3.892, 6.666, 10.33], [1.255, 10.516, 11.678], [5.368, 9.921, 8.135], [4.34, 5.008, 19.019], [10.185, 3.04, 12.404], [8.355, 7.483, 10.715], [0.792, 3.009, 8.956], [7.914, 2.068, 6.682], [8.447, 5.785, 8.815], [2.76, 0.124, 5.941], [0.438, 2.083, 6.171], [7.901, 5.968, 10.309], [2.792, 8.955, 5.528], [9.617, 4.056, 17.553], [8.161, 10.108, 10.981], [9.636, 4.494, 19.205], [6.307, 5.678, 10.301], [10.128, 0.56, 13.73], [0.823, 3.657, 5.787], [4.724, 1.269, 13.162], [6.064, 0.996, 10.123], [7.97, 2.253, 11.342], [4.671, 2.384, 14.357], [0.453, 9.869, 12.944], [3.788, 9.513, 8.329], [1.086, 4.467, 8.237], [6.609, 2.054, 5.677], [2.963, 7.455, 6.359], [0.081, 9.027, 9.953], [4.731, 3.863, 6.051], [4.22, 10.419, 13.915], [4.748, 5.392, 9.903], [4.02, 1.155, 5.523], [9.228, 8.841, 10.928], [6.244, 0.789, 12.652], [2.084, 8.061, 11.453], [8.201, 5.135, 7.358], [9.337, 1.757, 5.928], [6.716, 5.608, 6.789], [8.614, 4.843, 11.248], [8.079, 3.522, 7.386], [2.84, 0.066, 7.561], [6.01, 0.874, 8.551], [4.197, 4.083, 10.69], [5.057, 2.26, 6.209], [9.622, 5.495, 6.588], [9.171, 3.315, 11.182], [6.626, 1.124, 17.012], [3.342, 8.028, 7.836], [1.396, 0.926, 5.481], [5.08, 5.308, 6.776], [1.622, 9.336, 10.58], [8.736, 3.305, 16.437], [7.493, 1.018, 7.872], [3.834, 1.789, 11.894], [9.894, 8.778, 12.4], [1.676, 6.366, 6.376], [2.312, 3.773, 12.634], [3.589, 7.465, 11.704], [9.895, 3.048, 9.761], [4.261, 6.503, 5.978], [2.998, 9.686, 9.774], [2.671, 3.249, 17.117], [0.707, 5.04, 6.725], [7.164, 0.867, 11.3], [0.707, 1.94, 7.753], [0.799, 4.233, 14.769], [5.08, 1.998, 7.822], [8.17, 9.137, 14.399], [9.539, 5.269, 22.866], [6.135, 10.731, 20.777], [7.439, 0.615, 18.544], [4.288, 2.682, 23.971], [7.788, 2.683, 23.973], [6.035, 10.04, 16.919], [6.037, 6.632, 24.346], [2.968, 9.417, 15.119], [2.781, 2.633, 19.809], [5.968, 7.975, 20.465], [9.566, 8.19, 20.623], [9.568, 9.608, 18.883], [0.784, 9.406, 22.59], [9.54, 3.827, 24.395], [4.287, 9.405, 22.586], [2.627, 7.924, 20.195], [2.031, 1.76, 14.589], [4.292, 6.683, 22.387], [4.196, 7.894, 15.345], [0.657, 0.45, 18.734], [7.782, 9.404, 22.588], [9.532, 10.518, 22.873], [7.786, 6.685, 22.387], [9.533, 1.383, 24.345], [2.412, 5.462, 20.679], [0.796, 7.018, 20.29], [6.035, 10.521, 22.876], [7.792, 4.155, 22.579], [2.537, 3.824, 24.389], [0.961, 1.594, 20.254], [6.25, 5.48, 20.669], [4.578, 6.441, 16.653], [9.562, 5.514, 20.654], [0.788, 6.686, 22.386], [6.04, 5.271, 22.864], [6.036, 1.386, 24.352], [0.784, 7.928, 23.976], [9.431, 0.55, 20.594], [4.286, 7.929, 23.976], [1.407, 9.198, 14.008], [9.532, 9.073, 24.4], [6.11, 5.165, 17.17], [6.366, 4.338, 19.003], [2.489, 10.817, 20.812], [7.841, 7.083, 20.302], [0.786, 2.682, 23.969], [2.536, 6.629, 24.342], [4.29, 4.153, 22.577], [2.536, 1.383, 24.342], [0.784, 1.434, 22.386], [8.074, 5.744, 18.65], [7.641, 1.63, 20.295], [7.782, 7.929, 23.977], [9.625, 2.276, 15.524], [2.311, 4.387, 18.831], [2.536, 10.516, 22.87], [5.984, 9.371, 18.815], [4.28, 6.775, 20.18], [4.741, 7.697, 18.271], [8.32, 3.464, 19.732], [3.815, 4.98, 15.259], [2.627, 6.086, 17.462], [4.294, 1.434, 22.388], [2.536, 9.072, 24.398], [4.268, 1.37, 20.308], [0.468, 8.19, 18.586], [7.783, 1.435, 22.389], [0.788, 4.154, 22.575], [6.033, 9.076, 24.404], [2.54, 5.268, 22.864], [9.536, 6.631, 24.344], [6.038, 3.829, 24.39], [5.191, 1.988, 17.088], [9.424, 9.958, 16.856], [7.85, 8.444, 18.742], [1.804, 8.608, 16.619], [7.287, 1.042, 15.474], [0.418, 3.456, 19.641], [8.193, 4.547, 15.487], [7.876, 6.068, 16.568], [2.454, 5.22, 14.077], [9.575, 6.9, 16.506], [8.84, 10.534, 15.217], [6.668, 7.143, 15.786], [0.495, 2.596, 14.076], [3.224, 6.33, 12.852], [3.091, 0.389, 16.513], [5.971, 8.757, 14.027], [1.475, 6.556, 15.073], [0.518, 5.675, 18.672], [7.488, 2.675, 17.255], [2.437, 9.566, 18.562], [0.982, 6.981, 16.857], [4.353, 10.523, 18.953], [3.624, 2.101, 16.021], [5.837, 2.649, 19.931], [4.796, 8.307, 12.227]]}, "run_times": ["melt and quench of 2 cells with the learned potential PET-MAD, 64 runs (169 atoms): 3,051 to 6,367 s each on 4 vCPUs (AMD EPYC).", "r²SCAN relaxation, 128 runs (169 atoms): 98 to 828 s each on 16 vCPUs (AMD EPYC, Intel Xeon).", "HSE06 single point, 3 runs (169 atoms): 492 to 898 s each on 16 vCPUs (AMD EPYC, Intel Xeon)."]}